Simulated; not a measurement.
{"formula": "PtAuZn4", "space_group": "C2/m", "property": "Mössbauer parameters", "of": {"nucleus": "197Au"}, "method": {"name": "r²SCAN", "program": "dft", "known_error": "Those of linear gold(I) were 11 to 38% too small, and those of square-planar gold(III) up to 1.9 mm/s off, most of all where the measured one is near zero."}, "notes": ["Spin–orbit coupling is left out, which can move the gradients at and beside Pt and Au. In our tests it moved some heavy elements' by next to nothing, and Bi's in Bi₂Se₃ by over half.", "The line was fitted to shifts from −1.47 to +2.45 mm/s, so one outside that range may be further off."], "values": {"sites": {"Au": {"isomer_shift_mm_per_s": null, "quadrupole_splitting_mm_per_s": 1.6, "Vzz_1e21_V_per_m2": 15.1, "asymmetry": 0.1, "Vzz_axis": "at 43° to its shortest bond (to Zn)"}}}, "structure": {"cell": {"a": 5.657, "b": 6.372, "c": 5.85, "beta": 98.16}, "sites": [["Pt", "2a", 0, 0, 0], ["Au", "2d", 0, 0.5, 0.5], ["Zn", "8j", 0.2486, 0.2793, 0.2392]], "relaxed_in": "r²SCAN", "starting_structure": "a calculated one from the Alexandria database"}, "ground_state": {"method": "r²SCAN", "program": "dft", "energy_above_hull_meV_per_atom": 83, "magnetic_order": "none"}, "notes_on_the_results": {"notes": ["The parameters are for atoms at rest. Velocities are for the γ ray of 77.3 keV. The splitting has the sign of eQVzz, for the ground level's tabulated quadrupole moment Q of +547 mb (Stone, IAEA, INDC(NDS)-0833, 2021).", "At Au the isomer shift comes out as +5.40 mm/s.", "By Löwdin's projections in the DFT code, Au's d orbitals hold 9.80 electrons, and dxy + dx²−y² − (dxz + dyz)/2 − dz² is −0.02, with z along the axis of Vzz. These counts move charge from anions to cations, so they compare only between sites with like neighbours, and to about 0.03 electron. A positive imbalance makes Vzz more positive, but uneven p orbitals, which aren't counted, often outweigh it.", "The isomer shift is against a source in Pt, from the density at the nucleus by a straight line that is fitted to the measured shifts of 12 sites. It misses those by nearly a fifth of their range, so the shift isn't given as a value."]}, "run_times": {"this_property": ["r²SCAN single point with electric field gradients (6 atoms, 3,971 k-points): 27 s on 16 vCPUs (Intel Xeon).", "r²SCAN single point with electric field gradients on a coarser k-mesh as a check (6 atoms, 1,800 k-points): 78 s on 4 vCPUs (Intel Xeon).", "r²SCAN single point (6 atoms, 896 k-points): 96 s on 4 vCPUs (Intel Xeon).", "Together these used 19 vCPU-minutes."]}}